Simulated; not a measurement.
{"fragment": "CH3CHCHC", "formula": "C4H5", "face": "tetragonal MoSi₂(110)", "about": "Part of a network of reactions for the thermal atomic layer deposition of MoSi2 on itself. The slab was cut from the crystal at rev-vdW-DF2's lattice (a = 3.215, c = 7.867 Å), and is 6.8 Å thick, with its lowest 50% of atoms held and Mo and Si outermost. In rev-vdW-DF2 its surface energy is 8% above that of the lowest face that was tried, (112), at chemical potentials midway between those of the film's equilibria with its two neighbouring solids. In rev-vdW-DF2's tests of this slab with Cl, CO and an adatom, a finer k-mesh than the energies' moved an energy of adsorption by up to 0.005 eV (0.2%), a wider cell (where the site was the same) by 0.007 eV (0.3%), and more held layers by 0.04 eV (2.1%), where the percentages are of those energies' mean size. The film is taken to be this form of the crystal, though it may grow in another, or be amorphous.", "method": "Plane-wave PAW DFT. rev-vdW-DF2 made the structures and vibrations, from starts that learned potentials proposed, and r²SCAN+rVV10, optB88-vdW and RPBE are single points on those structures. optB88-vdW is close kin to rev-vdW-DF2, so their agreement shows little, and RPBE has no dispersion, so it binds large fragments too weakly. A star marks what is adsorbed. Each fragment is alone in its cell on a clean face, where a film that grows is crowded and rough. Energies are electronic, with no zero-point energy unless they say so. The slab is Mo28Si56, with its lowest 42 atoms held, in a cell of 1.25 nm² by 25 Å, with a dipole correction. Its k-mesh is 2×2 shifted for structures and 3×3 for energies, which are extrapolated from a Gaussian smearing of 0.2 eV. Each energy had a search for lower electronic states. rev-vdW-DF2's also tested for a magnet, and the other methods have spin only where it found one. Free molecules and solids were relaxed in rev-vdW-DF2 too, in cells and meshes of their own, and each method has one cutoff for them and the slab. Atoms count as bonded within 1.22 times the sum of their covalent radii plus 0.1 Å, and hollows of different stacking aren't told apart. Wavenumbers are with the slab held still, so by the reduced mass the stretch of a bond to one of its atoms is too low, by up to about half where that atom is much the lighter.", "search": "The learned potential PET-MAD relaxed 112 starts, which were made by docking it at random sites. It then tried 64 changes to the lowest. Another learned potential relaxed 144 more starts. DFT relaxed 5 of the proposed structures.", "known_errors": ["Against 9 binding energies of H, O and small molecules on Ru, Rh and Ir, derived from measurements, the mean absolute error was 0.33 eV (29% of the mean size) in rev-vdW-DF2, 0.49 (43%) in r²SCAN+rVV10, 0.33 (29%) in optB88-vdW and 0.29 (25%) in RPBE. In rev-vdW-DF2, all of them were too strong. RPBE's error is mostly that of NH₃ and two alkanes, which it binds too weakly or not at all. In rev-vdW-DF2, 7 differences between them of over 0.2 eV (0.61 on average) were 25% off, and 100% had the right sign. So rev-vdW-DF2 missed our pass mark (0.2 eV and 25%, with differences under 50% off and 85% right in sign). Trends between faces are barely tested. No measured case had a halogen, a precursor or a large ligand, or was on Mo or a compound.", "A random 75 early fragments were searched again, about three times as hard and from another seed. In rev-vdW-DF2 that found a state over 0.1 eV lower (3% of a mean formation energy) in 6 of them, by at most 0.8 eV. The larger ones among them had had about 50 to 65 starts on PET-MAD, where later ones have 112."], "first_starts_that_became_something_else_on_PET-MAD": {"cyclo[CCH(CH3)CH]*": 2}, "formation_energy_eV": {"reaction": "4 CH4(g) → CH3CHCHC* + 5.5 H2(g)", "rev-vdW-DF2": 2.82, "r²SCAN+rVV10": 3.25, "optB88-vdW": 2.83, "RPBE": 4.17, "range": "1.35 eV, 41% of their mean size (0.43 eV without RPBE)", "signs": "agree"}, "in_rev-vdW-DF2": {"bonded": "C to 1 Mo and 2 Si; C to 1 Mo (×2)", "bonds_to_the_slab_Å": {"C1–Si(s)": [1.88, 1.89], "C1–Mo(s)": [2.3], "C2–Mo(s)": [2.35], "C4–Mo(s)": [2.52]}, "own_bonds_Å": {"C1–C2": 1.44, "C2–H3": 1.1, "C2–C4": 1.4, "C4–H5": 1.1, "C4–C6": 1.5, "C6–H7": 1.1, "C6–H8": 1.1, "C6–H9": 1.1}, "bader_charge_e": -1.68, "bader_charges_e": {"C1": -1.55, "C2": -0.1, "H3": 0.03, "C4": -0.12, "H5": 0.02, "C6": 0.04, "H7": 0.01, "H8": 0.0, "H9": 0.0}, "work_function_eV": {"clean": 4.45, "with_it": 4.21}, "d_band_centre_of_the_bonded_atoms_when_clean_eV": -0.11, "largest_move_of_a_slab_atom_Å": 0.19, "wavenumbers_cm-1": "63 119 195 220 273 300 392 512 531 680 811 862 923 1004 1090 1168 1211 1268 1360 1419 1426 1475 2917 2971 2975 2995 3016", "poses_and_their_eV_above_it_on_the_structures_mesh": [["C to 1 Mo and 2 Si; C to 1 Mo (×2)", 0.0], ["C to 2 Mo and 2 Si; C to 1 Mo (×2)", 0.02], ["C to 2 Mo and 2 Si; H to 1 Mo", 0.44]], "structure_Å": "C1 0.00 0.00 1.18; C2 -0.43 -0.99 2.13; H3 -1.45 -0.91 2.52; C4 0.31 -2.14 2.43; H5 1.40 -2.08 2.36; C6 -0.24 -3.21 3.33; H7 0.07 -3.03 4.37; H8 -1.34 -3.25 3.29; H9 0.14 -4.21 3.06; Si(s) 1.50 0.07 0.03; Si(s) -1.25 0.70 -0.04; Mo(s) -0.30 -1.95 -0.01"}, "run_times": ["a search for a fragment's poses with the learned potential PET-MAD (93 atoms): 585 s on 16 vCPUs (AMD EPYC).", "relaxations with a learned potential, and not DFT (93 atoms): 21 s on one shared H100.", "rev-vdW-DF2 relaxation of a slab, 6 runs (84 to 93 atoms): 23 to 288 s each on 16 vCPUs (AMD EPYC, Intel Xeon).", "rev-vdW-DF2 single point on a slab, with a search for lower electronic states, 4 runs (84 to 93 atoms): 23 to 510 s each on 16 vCPUs (AMD EPYC, Intel Xeon).", "r²SCAN+rVV10 single point on a slab, with a search for lower electronic states, 2 runs (84 to 93 atoms): 89 to 322 s each on 16 vCPUs (AMD EPYC, Intel Xeon).", "optB88-vdW single point on a slab, with a search for lower electronic states, 2 runs (84 to 93 atoms): 34 to 68 s each on 16 vCPUs (AMD EPYC).", "RPBE single point on a slab, with a search for lower electronic states, 2 runs (84 to 93 atoms): 37 to 71 s each on 16 vCPUs (AMD EPYC, Intel Xeon).", "rev-vdW-DF2 force constants of an adsorbate by finite differences in the DFT code, 2 runs (93 atoms): 462 to 705 s each on 16 vCPUs (AMD EPYC, Intel Xeon)."]}